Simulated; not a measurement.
{"material": "amorphous LaYO₃ on monolayer WS₂", "family": "amorphous insulators on monolayer channels", "design": {"channel": "WS2", "host": "Y", "guest": "La", "share": 0.5, "nitrogen": 0}, "what": "one cell of amorphous LaYO₃", "formula": "La19Y19O57", "method": "Quenched from the melt with the learned potential PET-MAD, which also gave the vibrations, and relaxed with its cell in r²SCAN (our DFT code). The gap with vibrations is from one snapshot, so its difference from the gap at rest is noisy. A gap is at Γ. It passes over one filled level for every 20 anions, and up to as many empty ones that are spread over fewer than ten atoms. The optical permittivity is from r²SCAN in VASP.", "check_against_measurements": {"summary": "This method failed its check, against 20 barriers for holes by photoemission on MoS₂ and WS₂ of one or more layers. A change of insulator was 1.31 eV off (root mean square), where 0.5 was allowed and predicting no change gives 1.28. The values were 1.0 eV off, and the worst, one each of TiO₂ and ZnO, 2.5 eV. Three changes of channel on silica were 0.95 eV off, against 0.57. Six conduction edges by internal photoemission were from 0.4 eV too low to 1.4 eV too high. These figures are from before hydrogen was tethered to the anions in the melt. The channel's gap, which the barrier for electrons subtracts, is unchecked, as are the density, the permittivity and the bonds.", "properties": {}}, "caveats": ["By our own rule, a cell is partly crystallised if its cations' strongest Bragg peak is over half a perfect crystal's. Glassy ones have 0.15 to 0.4 of it, and some lie between.", "The hybrid's gaps of these glasses can miss those of real films by about 2 eV either way. Silica's is 9.9 eV against a measured 8.9 (Afanas'ev and Stesmans, 2000)."], "quench_ps": 13.8, "partly_crystallised": false, "density_g_cm3": 5.519, "optical_permittivity_zz": 4.012, "gap_ev": {"r2scan": 3.783, "hse06": 4.761, "dielectric_dependent_pbe0": 5.487, "dielectric_dependent_pbe0_with_vibrations": 5.405}, "cations": {"La": {"anions_around": 6.158, "median_bond_angstrom": 2.452}, "Y": {"anions_around": 5.947, "median_bond_angstrom": 2.278}}, "largest_force_left_ev_angstrom": 0.03, "structure_from_learned_potential": {"lattice_angstrom": [[11.64, 0.0, 0.0], [0.0, 11.64, 0.0], [0.0, 0.0, 11.64]], "sites_fractional": [["O", 0.9398, 0.9435, 0.5891], ["La", 0.021, 0.5424, 0.9618], ["O", 0.3045, 0.4859, 0.2001], ["O", 0.4225, 0.3068, 0.0849], ["La", 0.1678, 0.8822, 0.9707], ["O", 0.8025, 0.4774, 0.5973], ["O", 0.8886, 0.3761, 0.981], ["O", 0.6077, 0.7106, 0.8415], ["O", 0.7432, 0.28, 0.4447], ["O", 0.7465, 0.969, 0.8379], ["O", 0.7692, 0.7517, 0.6197], ["O", 0.764, 0.0566, 0.3654], ["O", 0.4352, 0.4846, 0.8846], ["Y", 0.5814, 0.3865, 0.987], ["La", 0.2848, 0.4183, 0.0045], ["La", 0.997, 0.7448, 0.2199], ["O", 0.4855, 0.7552, 0.1646], ["Y", 0.6504, 0.4351, 0.4749], ["O", 0.6621, 0.3044, 0.1479], ["O", 0.5368, 0.2367, 0.8813], ["Y", 0.778, 0.8927, 0.4608], ["La", 0.1483, 0.0283, 0.2393], ["La", 0.6735, 0.117, 0.1902], ["Y", 0.3425, 0.1798, 0.4903], ["O", 0.262, 0.0357, 0.8649], ["Y", 0.6139, 0.1092, 0.7802], ["O", 0.7683, 0.1999, 0.7134], ["O", 0.5033, 0.3177, 0.4913], ["O", 0.985, 0.9117, 0.854], ["O", 0.2993, 0.593, 0.5912], ["Y", 0.3728, 0.1412, 0.994], ["La", 0.5181, 0.8537, 0.9941], ["O", 0.4881, 0.1479, 0.6411], ["Y", 0.8068, 0.4249, 0.163], ["O", 0.6993, 0.4627, 0.8524], ["O", 0.6005, 0.8217, 0.3911], ["Y", 0.1147, 0.9801, 0.5125], ["Y", 0.6285, 0.1454, 0.4935], ["O", 0.7218, 0.8064, 0.0614], ["O", 0.1393, 0.6848, 0.0506], ["O", 0.3314, 0.7939, 0.8744], ["O", 0.5087, 0.1196, 0.3503], ["Y", 0.6338, 0.8565, 0.7139], ["Y", 0.8829, 0.0496, 0.7342], ["O", 0.2755, 0.3022, 0.6344], ["O", 0.0473, 0.1083, 0.3952], ["Y", 0.1839, 0.715, 0.4805], ["La", 0.4524, 0.3419, 0.7122], ["Y", 0.184, 0.1847, 0.7677], ["O", 0.2714, 0.3046, 0.361], ["O", 0.1951, 0.1459, 0.0815], ["Y", 0.8537, 0.9306, 0.9968], ["O", 0.7667, 0.5057, 0.3294], ["La", 0.2994, 0.6861, 0.1907], ["Y", 0.7114, 0.5892, 0.7123], ["O", 0.0435, 0.6298, 0.5827], ["La", 0.9727, 0.7714, 0.7039], ["O", 0.8852, 0.6015, 0.1024], ["La", 0.9098, 0.5684, 0.4489], ["La", 0.4773, 0.6775, 0.4872], ["O", 0.0951, 0.8489, 0.3712], ["O", 0.013, 0.912, 0.1105], ["La", 0.4382, 0.9339, 0.2951], ["O", 0.5359, 0.5405, 0.3548], ["La", 0.8682, 0.3561, 0.7776], ["Y", 0.1349, 0.4111, 0.2796], ["La", 0.4447, 0.364, 0.2814], ["La", 0.1502, 0.4519, 0.6059], ["La", 0.9989, 0.2218, 0.0415], ["O", 0.8324, 0.0982, 0.0654], ["O", 0.3368, 0.7539, 0.3741], ["O", 0.0227, 0.3895, 0.4503], ["O", 0.5533, 0.5352, 0.6278], ["La", 0.6628, 0.6792, 0.248], ["O", 0.2838, 0.022, 0.3914], ["O", 0.6508, 0.535, 0.0927], ["Y", 0.7414, 0.6383, 0.9702], ["O", 0.2357, 0.0737, 0.6244], ["O", 0.278, 0.8941, 0.1453], ["O", 0.6885, 0.9958, 0.6016], ["O", 0.9974, 0.1816, 0.8146], ["La", 0.4041, 0.6448, 0.7705], ["O", 0.1778, 0.8366, 0.6306], ["O", 0.1047, 0.402, 0.0864], ["O", 0.5044, 0.9628, 0.8218], ["O", 0.3026, 0.2739, 0.8731], ["Y", 0.3375, 0.9348, 0.7208], ["O", 0.8783, 0.6373, 0.8341], ["O", 0.463, 0.8021, 0.6479], ["Y", 0.9154, 0.2345, 0.3958], ["O", 0.5069, 0.0263, 0.0969], ["O", 0.8414, 0.7469, 0.3473], ["O", 0.1056, 0.5975, 0.3296], ["O", 0.074, 0.4309, 0.787], ["O", 0.9445, 0.3024, 0.2276]]}, "structure_after_r2scan": {"lattice_angstrom": [[11.604, -0.252, -0.129], [-0.252, 11.886, 0.128], [-0.129, 0.128, 11.44]], "sites_fractional": [["O", 0.9407, 0.9484, 0.5862], ["La", 0.0225, 0.5513, 0.9792], ["O", 0.3104, 0.4759, 0.1966], ["O", 0.417, 0.289, 0.0818], ["La", 0.1692, 0.8881, 0.9779], ["O", 0.8046, 0.484, 0.6024], ["O", 0.8797, 0.3862, 0.9772], ["O", 0.6081, 0.7078, 0.8397], ["O", 0.7494, 0.2853, 0.4605], ["O", 0.7428, 0.9645, 0.8383], ["O", 0.7647, 0.7607, 0.6237], ["O", 0.7723, 0.0658, 0.3725], ["O", 0.4223, 0.4723, 0.8872], ["Y", 0.569, 0.3893, 0.9857], ["La", 0.2611, 0.3792, 0.9969], ["La", 0.9985, 0.7602, 0.2267], ["O", 0.4779, 0.762, 0.1627], ["Y", 0.6505, 0.4353, 0.4753], ["O", 0.6444, 0.3141, 0.1575], ["O", 0.5452, 0.2353, 0.8844], ["Y", 0.7773, 0.8929, 0.4605], ["La", 0.1693, 0.0823, 0.2304], ["La", 0.6879, 0.1303, 0.1883], ["Y", 0.3452, 0.1747, 0.4875], ["O", 0.2624, 0.0266, 0.8627], ["Y", 0.6123, 0.1069, 0.7888], ["O", 0.7614, 0.1982, 0.7128], ["O", 0.5011, 0.3137, 0.48], ["O", 0.9836, 0.9184, 0.8507], ["O", 0.2978, 0.5848, 0.6028], ["Y", 0.3808, 0.1268, 0.9936], ["La", 0.531, 0.8564, 0.9953], ["O", 0.4929, 0.1498, 0.6412], ["Y", 0.7995, 0.4269, 0.1646], ["O", 0.6907, 0.4631, 0.846], ["O", 0.6027, 0.8203, 0.3921], ["Y", 0.1149, 0.9759, 0.5019], ["Y", 0.6329, 0.1465, 0.4976], ["O", 0.7291, 0.8006, 0.0632], ["O", 0.1375, 0.703, 0.0735], ["O", 0.3295, 0.7882, 0.8818], ["O", 0.516, 0.1144, 0.3477], ["Y", 0.6292, 0.8579, 0.7121], ["Y", 0.8768, 0.0503, 0.7269], ["O", 0.2674, 0.297, 0.6221], ["O", 0.0508, 0.1104, 0.3876], ["Y", 0.1879, 0.7111, 0.4904], ["La", 0.4497, 0.3368, 0.7119], ["Y", 0.1851, 0.1668, 0.7617], ["O", 0.2709, 0.2702, 0.3304], ["O", 0.1801, 0.1868, 0.0483], ["Y", 0.8571, 0.9313, 0.9954], ["O", 0.7656, 0.5055, 0.3309], ["La", 0.3029, 0.6646, 0.1961], ["Y", 0.7118, 0.5952, 0.7101], ["O", 0.0441, 0.6221, 0.593], ["La", 0.9737, 0.7763, 0.7014], ["O", 0.883, 0.604, 0.1123], ["La", 0.9231, 0.5566, 0.4438], ["La", 0.479, 0.6748, 0.4881], ["O", 0.0905, 0.8341, 0.3864], ["O", 0.0194, 0.9285, 0.114], ["La", 0.439, 0.9361, 0.2902], ["O", 0.5351, 0.5435, 0.3537], ["La", 0.8476, 0.3572, 0.7727], ["Y", 0.1499, 0.4111, 0.2919], ["La", 0.4549, 0.3543, 0.2711], ["La", 0.1498, 0.4508, 0.6345], ["La", 0.9786, 0.2298, 0.0343], ["O", 0.8238, 0.0973, 0.0419], ["O", 0.3359, 0.7529, 0.3735], ["O", 0.0249, 0.3837, 0.4456], ["O", 0.5565, 0.5317, 0.6213], ["La", 0.6658, 0.6784, 0.2499], ["O", 0.2836, 0.02, 0.3858], ["O", 0.6467, 0.535, 0.0905], ["Y", 0.744, 0.6392, 0.9714], ["O", 0.2415, 0.0643, 0.6197], ["O", 0.2976, 0.9732, 0.1211], ["O", 0.694, 0.9972, 0.6024], ["O", 0.9964, 0.1943, 0.7904], ["La", 0.4017, 0.6412, 0.7849], ["O", 0.1724, 0.8336, 0.6352], ["O", 0.0845, 0.406, 0.1135], ["O", 0.5013, 0.9587, 0.8182], ["O", 0.3169, 0.2557, 0.8545], ["Y", 0.3331, 0.9236, 0.722], ["O", 0.883, 0.6413, 0.8393], ["O", 0.4553, 0.7967, 0.6479], ["Y", 0.9087, 0.2212, 0.3961], ["O", 0.535, 0.0267, 0.09], ["O", 0.8394, 0.7479, 0.3521], ["O", 0.1217, 0.5948, 0.3361], ["O", 0.1221, 0.4519, 0.8328], ["O", 0.8887, 0.2682, 0.2171]]}, "run_times": ["r²SCAN and HSE06 on the channel in our DFT code, 2 runs (3 to 12 atoms): 22 to 28 s each on 16 vCPUs (AMD EPYC, Intel Xeon).", "melt, quench and vibrations of the glass with PET-MAD, 6 runs (95 atoms): 1,310 to 1,797 s each on 4 vCPUs (AMD EPYC).", "r²SCAN relaxation of the glass in our DFT code, 6 runs (95 atoms): 314 to 618 s each on 16 vCPUs (AMD EPYC, Intel Xeon).", "levels of the glass in our DFT code, once with HSE06 and twice with dielectric-dependent PBE0, 6 runs (95 atoms): 247 to 301 s each on 16 vCPUs (AMD EPYC).", "melt and quench of the film with PET-MAD, 16 runs (117 atoms): 1,186 to 2,096 s each on 4 vCPUs (AMD EPYC).", "relaxation of the sheet on the film with PET-MAD and D3, 16 runs (153 atoms): 379 to 645 s each on 4 vCPUs (AMD EPYC).", "r²SCAN+rVV10 relaxation of the stack in our DFT code, 16 runs (153 atoms): 76 to 275 s each on 16 vCPUs (AMD EPYC, Intel Xeon)."]}